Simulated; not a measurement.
{"series": "I on Se in 2H-MoSe₂", "what_changes": "the dopant's concentration, and with it the shape of its ordered array", "about": "These values are gathered from the members' own records, and the series may have further members that aren't given here. A pair of members is compared in the methods that have both. The methods disagree on it if two put it in opposite orders, each by more than any stated margin, and it's otherwise too close to tell if one is within that margin. Signs are counted likewise. A percentage is null where the mean size is within the margin. Agreement between methods doesn't show that they're right.", "quantities": [{"quantity": "free electrons for each dopant, with holes negative", "methods_and_checks": ["Plane-wave PAW calculations in VASP 6.6.1 (our patched build) of ordered supercells with the undoped lattice, on r²SCAN's structures (with rVV10 in a layered host), with no spin–orbit coupling. Our own script unfolds their bands onto the host's."], "members": [{"member": "1% of the Se sites (3.2×10²⁰ cm⁻³)", "note": "In TASK and LAK it has a moment. In TASK and LAK its carriers are neither clearly free nor clearly bound. In TASK and LAK a band edge isn't well defined.", "r²SCAN": 1.0}, {"member": "2.08% of the Se sites (6.7×10²⁰ cm⁻³)", "note": "In HSE06, TASK and LAK it has a moment. In HSE06, TASK and LAK its carriers are neither clearly free nor clearly bound. In HSE06, TASK and LAK a band edge isn't well defined.", "r²SCAN": 1.0}, {"member": "6.25% of the Se sites (2.0×10²¹ cm⁻³)", "note": "In HSE06 and LAK it has a moment. In HSE06 and LAK its carriers are neither clearly free nor clearly bound. In HSE06 and LAK a band edge isn't well defined.", "r²SCAN": 1.0, "TASK": 1.0}]}, {"quantity": "the change in the gap between the host's band edges, at the undoped lattice, in eV", "methods_and_checks": ["Plane-wave PAW calculations in VASP 6.6.1 (our patched build) of ordered supercells with the undoped lattice, on r²SCAN's structures (with rVV10 in a layered host), with no spin–orbit coupling. Our own script unfolds their bands onto the host's. None of these functionals has the carriers' dynamical screening, which narrows a real doped crystal's gap, and only the hybrid has part of their exchange. The gap's narrowing by carriers missed our check: for Si in β-Ga₂O₃ and Zn in GaAs, HSE06 gave only about 12% of that inferred from measurements, and the meta-GGAs about 5%. For 11 isovalent dopants in tetrahedral hosts and In₂O₃, HSE06's change of gap, with the lattice free, always had the measured sign, and a median error of 0.02 eV, or 18% (15 to 34% in the meta-GGAs). It missed our check on the differences between one host's dopants. The array's shape matters. For 147 dopants in two shapes of cell, scaled to one concentration, r²SCAN's change of gap differed by a median of 0.012 eV (28% of it), and for one in ten by over 0.04 eV, or more than its own size. The edges are the host's own, at Γ and at 0.54 of the way from Γ to K, and each is the mean of any states that the dopant splits, at one k-point of the cell. Its own states, a split-off one or another valley may lie further into the gap."], "members": [{"member": "1% of the Se sites (3.2×10²⁰ cm⁻³)", "note": "In TASK and LAK it has a moment. In TASK and LAK its carriers are neither clearly free nor clearly bound. In TASK and LAK a band edge isn't well defined.", "r²SCAN": -0.045}, {"member": "2.08% of the Se sites (6.7×10²⁰ cm⁻³)", "note": "In HSE06, TASK and LAK it has a moment. In HSE06, TASK and LAK its carriers are neither clearly free nor clearly bound. In HSE06, TASK and LAK a band edge isn't well defined.", "r²SCAN": -0.061}, {"member": "6.25% of the Se sites (2.0×10²¹ cm⁻³)", "note": "In HSE06 and LAK it has a moment. In HSE06 and LAK its carriers are neither clearly free nor clearly bound. In HSE06 and LAK a band edge isn't well defined.", "r²SCAN": -0.179, "TASK": -0.192}]}, {"quantity": "the change in the gap once the lattice is free, in eV", "methods_and_checks": ["Plane-wave PAW calculations in VASP 6.6.1 (our patched build) of ordered supercells with the undoped lattice, on r²SCAN's structures (with rVV10 in a layered host), with no spin–orbit coupling. Our own script unfolds their bands onto the host's. None of these functionals has the carriers' dynamical screening, which narrows a real doped crystal's gap, and only the hybrid has part of their exchange. The gap's narrowing by carriers missed our check: for Si in β-Ga₂O₃ and Zn in GaAs, HSE06 gave only about 12% of that inferred from measurements, and the meta-GGAs about 5%. For 11 isovalent dopants in tetrahedral hosts and In₂O₃, HSE06's change of gap, with the lattice free, always had the measured sign, and a median error of 0.02 eV, or 18% (15 to 34% in the meta-GGAs). It missed our check on the differences between one host's dopants. The array's shape matters. For 147 dopants in two shapes of cell, scaled to one concentration, r²SCAN's change of gap differed by a median of 0.012 eV (28% of it), and for one in ten by over 0.04 eV, or more than its own size. The edges are the host's own, at Γ and at 0.54 of the way from Γ to K, and each is the mean of any states that the dopant splits, at one k-point of the cell. Its own states, a split-off one or another valley may lie further into the gap. To that is added the undoped host's change of gap, in r²SCAN+rVV10, under the strain that would free the doped cell."], "members": [{"member": "2.08% of the Se sites (6.7×10²⁰ cm⁻³)", "note": "In HSE06, TASK and LAK it has a moment. In HSE06, TASK and LAK its carriers are neither clearly free nor clearly bound. In HSE06, TASK and LAK a band edge isn't well defined.", "r²SCAN": -0.048}, {"member": "6.25% of the Se sites (2.0×10²¹ cm⁻³)", "note": "In HSE06 and LAK it has a moment. In HSE06 and LAK its carriers are neither clearly free nor clearly bound. In HSE06 and LAK a band edge isn't well defined.", "r²SCAN": -0.132, "TASK": -0.144}]}, {"quantity": "the lattice's mean linear strain over the dopants' density, in Å³", "methods_and_checks": ["r²SCAN+rVV10 in VASP 6.6.1 (our patched build): the stress of an ordered supercell, relaxed at the undoped lattice, over the host's stiffness. Against measured lattices, for 17 dopants in Si, Ge, diamond, GaAs, GaSb and two oxides, the median error in the strain over the dopants' density was 0.25 Å³, or 9%, with every sign right, which passed our check. In those oxides, Nb's in SrTiO₃ was 1% too large, and Sn's in In₂O₃ 37% too small. It has no layered host. "], "members": [{"member": "2.08% of the Se sites (6.7×10²⁰ cm⁻³)", "note": "In HSE06, TASK and LAK it has a moment. In HSE06, TASK and LAK its carriers are neither clearly free nor clearly bound. In HSE06, TASK and LAK a band edge isn't well defined.", "r²SCAN+rVV10": 2.45}, {"member": "6.25% of the Se sites (2.0×10²¹ cm⁻³)", "note": "In HSE06 and LAK it has a moment. In HSE06 and LAK its carriers are neither clearly free nor clearly bound. In HSE06 and LAK a band edge isn't well defined.", "r²SCAN+rVV10": 2.92}]}, {"quantity": "the strain across c over the dopants' density, in Å³", "methods_and_checks": ["r²SCAN+rVV10 in VASP 6.6.1 (our patched build): the stress of an ordered supercell, relaxed at the undoped lattice, over the host's stiffness. Against measured lattices, for 17 dopants in Si, Ge, diamond, GaAs, GaSb and two oxides, the median error in the strain over the dopants' density was 0.25 Å³, or 9%, with every sign right, which passed our check. In those oxides, Nb's in SrTiO₃ was 1% too large, and Sn's in In₂O₃ 37% too small. It has no layered host. "], "members": [{"member": "2.08% of the Se sites (6.7×10²⁰ cm⁻³)", "note": "In HSE06, TASK and LAK it has a moment. In HSE06, TASK and LAK its carriers are neither clearly free nor clearly bound. In HSE06, TASK and LAK a band edge isn't well defined.", "r²SCAN+rVV10": 1.41}, {"member": "6.25% of the Se sites (2.0×10²¹ cm⁻³)", "note": "In HSE06 and LAK it has a moment. In HSE06 and LAK its carriers are neither clearly free nor clearly bound. In HSE06 and LAK a band edge isn't well defined.", "r²SCAN+rVV10": 1.73}]}, {"quantity": "the strain along c over the dopants' density, in Å³", "methods_and_checks": ["r²SCAN+rVV10 in VASP 6.6.1 (our patched build): the stress of an ordered supercell, relaxed at the undoped lattice, over the host's stiffness. Against measured lattices, for 17 dopants in Si, Ge, diamond, GaAs, GaSb and two oxides, the median error in the strain over the dopants' density was 0.25 Å³, or 9%, with every sign right, which passed our check. In those oxides, Nb's in SrTiO₃ was 1% too large, and Sn's in In₂O₃ 37% too small. It has no layered host. "], "members": [{"member": "2.08% of the Se sites (6.7×10²⁰ cm⁻³)", "note": "In HSE06, TASK and LAK it has a moment. In HSE06, TASK and LAK its carriers are neither clearly free nor clearly bound. In HSE06, TASK and LAK a band edge isn't well defined.", "r²SCAN+rVV10": 4.54}, {"member": "6.25% of the Se sites (2.0×10²¹ cm⁻³)", "note": "In HSE06 and LAK it has a moment. In HSE06 and LAK its carriers are neither clearly free nor clearly bound. In HSE06 and LAK a band edge isn't well defined.", "r²SCAN+rVV10": 5.28}]}]}